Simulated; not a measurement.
{"guest": "Ga", "face": "θ-CuAl₂(001)", "about": "Ga in place of Cu, from the face inwards. That bears on whether it gathers at the face of a growing film of CuAl2, or is buried in it. The face was cut from the crystal with a = 6.04, c = 4.87 Å, with Al outermost.", "method": "Plane-wave PAW DFT in VASP 6.6.1, with its usual datasets at 450 eV. rev-vdW-DF2 made the structures, from the proposals of the learned potential PET-MAD. RPBE, BEEF-vdW and r²SCAN+rVV10 are single points on those, with all lengths scaled to each one's own lattice. The face is an ideal one, in a small cell with no other defect, and energies are electronic unless they say otherwise. The slab is Al48Cu20, 11.9 Å thick with its lowest 24 atoms held, in a cell of 0.73 nm² by 25.7 Å. Its k-mesh is 3×3 for structures and 4×4 shifted for energies, which are extrapolated from a Gaussian smearing of 0.2 eV, and have a dipole correction. The slab's runs have no spin, and each state was tested for a magnet from one start in rev-vdW-DF2. Against rev-vdW-DF2's, lengths are +1.1% in RPBE, +0.4% in BEEF-vdW, -1.1% in r²SCAN+rVV10. The guest is counted from GaH3 less 3/2 H2, in the gas, and the atom that it replaces from solid Cu, which needn't be in equilibrium with this compound.", "search": "One Cu atom was replaced in each of 2 of its planes. At each site, PET-MAD relaxed 32 starts up to 1.5 Å off the site, and DFT the lowest one or two that stayed within 2.4 Å of it and left the other atoms on theirs. Any structure in which whole planes of the film had slid was set aside, even if lower, since these values are for the unfaulted film. The guest may be lower between the atoms, on top of the face, or where a neighbour has filled the site, none of which is sought here, and nor is any barrier.", "known_errors": ["Our check against measurements, mostly quoted ones, had only lone atoms in pure metals, with no halogen and only two on a lattice site. It added the interstitials' zero-point energies. For the deepest H's energy against the enthalpy of solution in the bulk, in 14 cases (H), rev-vdW-DF2 was off by a mean 0.11 eV (24% of their mean size), and by 21% in the changes between them, which met our mark. The first figure is 42% in RPBE, 52% in BEEF-vdW and 23% in r²SCAN+rVV10. For the face's state against the deepest, beside the enthalpy of segregation, in 15 cases (C, S, Si and H), rev-vdW-DF2 was off by a mean 0.29 eV (23% of their mean size), and by 56% in the changes between them, which missed our mark. The first figure is 25% in RPBE, 25% in BEEF-vdW and 30% in r²SCAN+rVV10. Those on a lattice site were off by 0.70 eV (50%) and 0.75 eV (79%), against measurements that we had marked beforehand as weak.", "In random samples, the differences between a case's states and tops moved by a mean 0.01 eV (1% of their mean size) and at most 0.10 eV, in 174 cases, with two more k-points each way in rev-vdW-DF2. Lone atoms' formation energies then moved by a mean 0.01 eV (1% of their mean size) and at most 0.14 eV, in 171 cases. The Bader charges' grid wasn't tested.", "Our DFT code, a second code with its own datasets, differed on the energies between states and tops by a mean 0.02 eV (1% of their mean size) and at most 0.14 eV, in 122 cases, and in r²SCAN+rVV10 by a mean 0.02 eV (1% of their mean size) and at most 0.15 eV, in 122 cases. It didn't repeat the formation energies.", "On lattice sites, a larger slab moved those differences in rev-vdW-DF2 by a mean 0.11 eV (13% of their mean size) and at most 0.53 eV, in 18 cases, and the formation energies by a mean 0.09 eV (5% of their mean size) and at most 0.59 eV, in 20 cases.", "Between the atoms, a larger slab moved those differences in rev-vdW-DF2 by a mean 0.08 eV (4% of their mean size) and at most 0.37 eV, in 9 cases, and the formation energies by a mean 0.05 eV (4% of their mean size) and at most 0.20 eV, in 9 cases.", "With three times the starts, on the same potential, 1 of 119 states and 1 of 15 tops were new or over 0.05 eV lower."], "sites": [{"site_under_the_outermost_atoms_Å": 1.0, "the_guest_lies": "in the site", "formation_energy_eV": {"rev-vdW-DF2": -1.02, "RPBE": -0.69, "BEEF-vdW": -0.88, "r²SCAN+rVV10": -0.99, "range": "0.33 eV, 37% of their mean size", "signs": "agree"}, "energy_over_that_at_3.5_Å_eV": {"rev-vdW-DF2": -0.34, "RPBE": -0.36, "BEEF-vdW": -0.37, "r²SCAN+rVV10": -0.36, "range": "0.03 eV, 8% of their mean size", "signs": "agree"}, "in_rev-vdW-DF2": {"move_off_the_site_Å": 0.48, "height_over_the_clean_face's_outermost_atoms_Å": -0.49, "nearest_neighbours_Å": {"Al": [2.58, 2.59, 2.59, 2.59, 2.89, 2.9, 2.9, 2.9], "Cu": [2.79]}, "bader_charge_e": -1.31, "largest_move_of_a_film_atom_Å": 0.27, "it_and_its_neighbours_Å": "Ga 0.00 0.00 -0.49; Al -2.32 -1.01 0.05; Al 2.32 1.01 0.05; Al 1.02 -2.32 0.05; Al -1.01 2.32 0.05; Cu 0.00 0.00 -3.28; Al 0.79 2.17 -2.23; Al -0.79 -2.17 -2.24; Al -2.17 0.79 -2.24; Al 2.17 -0.79 -2.24"}}, {"site_under_the_outermost_atoms_Å": 3.5, "the_guest_lies": "in the site", "formation_energy_eV": {"rev-vdW-DF2": -0.68, "RPBE": -0.33, "BEEF-vdW": -0.52, "r²SCAN+rVV10": -0.63, "range": "0.35 eV, 65% of their mean size", "signs": "agree"}, "in_rev-vdW-DF2": {"move_off_the_site_Å": 0.07, "height_over_the_clean_face's_outermost_atoms_Å": -3.39, "nearest_neighbours_Å": {"Cu": [2.44, 2.51], "Al": [2.66, 2.66, 2.66, 2.66, 2.71, 2.71, 2.71, 2.71]}, "bader_charge_e": -1.38, "largest_move_of_a_film_atom_Å": 0.14, "it_and_its_neighbours_Å": "Ga 0.00 0.00 -3.39; Cu 0.00 0.00 -5.83; Cu 0.00 0.00 -0.89; Al 2.23 0.82 -2.19; Al -0.81 2.22 -2.19; Al 0.81 -2.23 -2.19; Al -2.23 -0.82 -2.19; Al 2.20 -0.83 -4.73; Al -2.20 0.83 -4.73; Al -0.83 -2.20 -4.73; Al 0.83 2.20 -4.73"}}], "run_times": ["rev-vdW-DF2 single points on a crystal at several volumes in VASP, 2 runs (1 to 6 atoms): 406 to 532 s each on 16 vCPUs (AMD EPYC).", "RPBE single points on a crystal at several volumes in VASP, 2 runs (1 to 6 atoms): 24 to 125 s each on 16 vCPUs (AMD EPYC).", "BEEF-vdW single points on a crystal at several volumes in VASP, 2 runs (1 to 6 atoms): 333 to 625 s each on 16 vCPUs (AMD EPYC).", "r²SCAN+rVV10 single points on a crystal at several volumes in VASP, 2 runs (1 to 6 atoms): 81 to 693 s each on 16 vCPUs (AMD EPYC).", "a search with the learned potential PET-MAD, 3 runs (68 atoms): 50 to 65 s each on 16 vCPUs (AMD EPYC, Intel Xeon).", "rev-vdW-DF2 relaxation of a slab in VASP, with the learned potential PET-MAD choosing the steps, 4 runs (68 atoms): 391 to 927 s each on 16 vCPUs (AMD EPYC, Intel Xeon).", "rev-vdW-DF2 single point on a slab in VASP, with Bader's charges by critic2, 3 runs (68 atoms): 421 to 459 s each on 16 vCPUs (AMD EPYC, Intel Xeon).", "RPBE, BEEF-vdW and r²SCAN+rVV10 single points on a slab in VASP, 3 runs (68 atoms): 2,109 to 4,102 s each on 16 vCPUs (AMD EPYC, Intel Xeon).", "rev-vdW-DF2 test for spin in VASP, 3 runs (68 atoms): 2,000 to 6,598 s each on 16 vCPUs (AMD EPYC, Intel Xeon).", "rev-vdW-DF2 relaxation of a molecule, and its single points in four functionals, in VASP, 2 runs (2 to 4 atoms): 132 to 321 s each on 16 vCPUs (AMD EPYC)."]}